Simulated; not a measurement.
{"formula": "BaLa2Mn2O7", "space_group": "I4/mmm", "property": "orbital make-up of the electronic states", "method": {"name": "r²SCAN+U (U = 1.7 eV on Mn), with Löwdin's projections of the states", "program": "our DFT code", "known_error": "In our tests on eleven compounds of Cr to Ni, VASP's U, which acts on other orbitals than our DFT code's, gave the d states 1 to 9 points more of the valence edge, in one made the lowest empty state another band's, and moved the d states' centre up by up to 0.4 eV and the anion's p down by up to 0.6 in the five where those were compared, while another choice of orbitals often changes a share by 10 to 60% of itself."}, "notes": ["Our DFT code projects the states on free atoms' orbitals, made orthogonal by Löwdin's method, and our own script averages over energy, so counts and shares are approximate.", "A shell's centre is the mean energy of the middle 80% of its filled states, over all its element's atoms, and its marks are the means around their 10% and 90% points. Its count includes its share of the bonds, so a formally empty shell has one too.", "What a shell has below the lowest energy that is counted, as in the 2s bands of N, O and F, is left out, so its count can be short.", "Energies are from the Fermi level, and states are counted down to −12 eV, or −17 for Ba 5p. A shell may have gaps between its marks, so its centre is a mean and needn't be a level. Weight in a distant band can pull a mark far out, and the centre too.", "The U lowers the filled states of the shell that it acts on and raises the empty ones, so these figures depend on its size.", "Densities of states are of both spins, and are converged to about 5%, except beside narrow peaks and in dips. Those at the Fermi level are averaged over about 0.1 eV, so beside a steep edge they take in its tail.", "The rest of the states lies in shells that aren't named, such as most elements' outer s, or in no orbital, as between the atoms. Most metals' empty p shells aren't projected on, so their neighbours' counts and shares take in part of that weight.", "The empty d shell of Ba is projected on for the shares, and not for the counts.", "The d shells of Ba and La are wide enough to take in part of the neighbours' states, so their weight in the filled states and at the Fermi level can be too high.", "The f shell of La is empty in the free atom, so its count is mixed in from other states, and its weight in the filled states and at the Fermi level depends much on the projection.", "These states are calculated without spin–orbit coupling, which would split Ba 5p.", "The remaining notes are on the crystal's structure and ground state.", "r²SCAN+U can choose the wrong magnetic order, or give one to a crystal that really has none."], "caution": "The crystal's structure or ground state is in some doubt; see the notes after the results.", "structure": {"cell": {"a": 3.94, "c": 20.73}, "sites": [["Ba", "2a", 0, 0, 0], ["La", "4e", 0, 0, 0.1818], ["Mn", "4e", 0, 0, 0.4022], ["O", "2b", 0, 0, 0.5], ["O", "4e", 0, 0, 0.295], ["O", "8g", 0, 0.5, 0.1055]], "relaxed_in": "r²SCAN+U (U = 1.7 eV on Mn)", "starting_structure": "a guess, made by putting other elements into another crystal's structure, and relaxing or resizing it with learned potentials"}, "values": {"filled_shells": {"Ba 5p": {"electrons_per_atom": 5.9, "centre_eV": -12.22, "lower_mark_eV": -12.5, "upper_mark_eV": -10.8}, "La 5d": {"electrons_per_atom": 1.2, "centre_eV": -4.24, "lower_mark_eV": -6.0, "upper_mark_eV": -2.8}, "La 4f": {"electrons_per_atom": 0.2, "centre_eV": -3.43, "lower_mark_eV": -5.4, "upper_mark_eV": -2.4}, "Mn 3d": {"electrons_per_atom": 4.9, "centre_eV": -4.42, "lower_mark_eV": -6.4, "upper_mark_eV": -1.6}, "O 2p": {"electrons_per_atom": 5.0, "centre_eV": -3.86, "lower_mark_eV": -6.0, "upper_mark_eV": -2.3}}, "states_at_the_fermi_level_per_eV_per_atom": 0.081, "mean_states_per_eV_per_atom_in_ranges_from_the_fermi_level": {"−1.5 to 0 eV": 0.09, "−0.3 to 0 eV": 0.073, "0 to 0.3 eV": 0.098, "0 to 1.5 eV": 0.095}, "shares_at_the_fermi_level_percent": {"Mn 3d": 48, "O 2p": 43, "La 5d": 1, "La 4f": 1, "the rest": 7}, "states_at_the_fermi_level_per_eV_per_atom_of_its_element": {"Ba 5d": 0.002, "La 5d": 0.006, "La 4f": 0.003, "Mn 3d": 0.23, "O 2p": 0.06}}, "ground_state": {"method": "r²SCAN+U", "program": "our DFT code", "energy_above_hull_meV_per_atom": 2, "magnetic_order": "ferromagnetic", "kind_of_order_is_decided_in_this_method": false}, "notes_on_the_results": {"notes": ["Within 1.5 eV of the Fermi level the density of states, per eV and atom and averaged over about 0.1 eV, is highest (0.15) at −0.95 eV. Within 1.5 eV of the Fermi level it is lowest (0.044) at +1.45 eV.", "The remaining notes are on the crystal's structure and ground state.", "The magnetic order is undecided, since the lowest states are too close to rank with confidence.", "The Mn ions lie on a symmetry axis and, by a rough count from the net moment, may have their d level partly filled, and no run started from a Jahn–Teller distortion that alternates from ion to ion. So r²SCAN+U could have missed a gap that needs such a distortion, or an order of the orbitals or charges.", "The electrons with a U may settle in several states, and this is the lowest that a search found in this cell.", "The crystal comes out as a metal with its U, which suits insulators: a U favours moments, and an order of charges or orbitals that would open a gap can be missed."]}, "run_times": {"this_property": ["Our DFT code, r²SCAN+U single point with density of states, 2 runs (12 atoms, 9×9×9 k-mesh, 17×17×17 k-mesh for the density of states, spin-polarised): 57 to 77 s each on 16 vCPUs (AMD EPYC).", "Of these, the runs added for the analysis of the shells (methods run: r²SCAN+U) used 21 vCPU-minutes.", "Of these, the runs added for the analysis of the Fermi level (methods run: r²SCAN+U) used 15 vCPU-minutes.", "A calculation may also rest on runs that weren't added for it."]}}